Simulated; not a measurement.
{"reaction": "[Pb(H₂O)₆]²⁺ + C₃H₄N₂ ⇌ [Pb(C₃H₄N₂)(H₂O)₃]²⁺ + 3 H₂O", "what": "Binding of C₃H₄N₂, to give Pb(II) with 1 × imidazole, at a net charge of +2", "ligand": {"name": "imidazole", "as_a_neutral_molecule": "C₃H₄N₂", "SMILES_without_its_movable_protons,_and_with_its_donors_numbered": "c1c[n-:1]c[n:2]1"}, "about": "An equilibrium in water at 25 °C and infinite dilution, of the sort that decides what wet etches, cleans and polishes dissolve and keep in solution. A complex here has one central atom, and is given in its lowest form found, with whatever number of bound waters that has. Ions and ligands are crossed to fill series, so many of these species would really precipitate, polymerise or react further, or form too slowly to be seen, and none of that is considered.", "series": ["Binding of C₃H₄N₂, to give M(II) with 1 × imidazole, at a net charge of +2", "Binding of L, with a charge of 0, to give Pb(II) with 1 × L, at a net charge of +2", "Binding of C₃H₄N₂, to give Pb(II) with n × imidazole, at a net charge of +2"], "method": {"solvent": "There are two models of the water, both inside a continuum. The fuller one gives each solute 12 explicit outer waters, beyond any that are bound to its centre. The other has no outer waters. The continuum has no hydrogen bonds, and hydrates small or highly charged ions too weakly, so without outer waters a reaction that neutralises charge is often too favourable by many powers of ten.", "structures": "The learned potential OrbMol-v2, with a cheap continuum and corrections from DFT, searched the number of bound waters, the donors, the protons' places, the shape and the conformation. The lowest forms were then relaxed in B3LYP-D4 by PySCF, in C-PCM water with SMD's radii, with def2-SVP on H to F, def2-TZVP on heavier atoms (less the main groups' f functions), and diffuse functions on N, chalcogens and halogens. They were ranked by their free energy in ωB97M-V, the main method, less 8 kJ/mol for each bound water, which is our estimate of its gain from outer waters. The lowest was given outer waters, as were any close second and any likely form with one or two more bound waters, which may last only among outer ones. The lowest of those was then taken, by that method and the potential's vibrations, or by DFT's own where those were in doubt. It's used in every method. The model with no outer waters uses the form from which that cluster was begun, which needn't be its own lowest. Except under its clusters, a species is described below as it is with no outer waters.", "outer_waters": "The learned potential searched about 250 arrangements of the outer waters on that form, and B3LYP-D4 relaxed the whole of the likeliest cluster in which the solute keeps its protons and ligands. Its vibrations are from one-sided differences of DFT's forces, less the potential's estimate of their anharmonic error. A solute X has the chemical potential of X(H₂O)₁₂, less that of (H₂O)₁₂ at a twelfth of the liquid's concentration. One minimum so stands for the liquid's many arrangements. Bound waters may come off as it relaxes, which leaves more than 12 outer ones, and those further ones are subtracted at water's own chemical potential. The solute's conformation isn't searched again among the waters, so it may keep an inner hydrogen bond that they would really open. A free ligand, or an ion with only water's ligands, usually has the mean of two or three independent searches. Any CCSD(T) value with outer waters is ωB97M-V's, plus what CCSD(T) changes in the reaction without them, in which each proton is for this counted as H₃O⁺ less H₂O. There is none if a species has another form among the waters.", "free_energies": "All methods share the terms for nuclear motion: a rigid rotor with B3LYP-D4's unscaled harmonic vibrations, from differences of its forces, with Grimme's free-rotor entropy for modes under about 100 cm⁻¹. Small imaginary wavenumbers, which waters' nearly free turns often give, count as real. The terms include the spin's multiplicity and the symmetry number, which for a complex and its clusters is that of its donors on the nearest ideal polyhedron, halved if it's chiral and its ligand isn't. A linear complex has the whole molecule's, if that is larger. Other forms, conformers and orbital degeneracy aren't counted. Solutes are at 1 mol/L, and water is the pure liquid.", "energies": "Final energies are single points by PySCF, in the def2-TZVPD basis with density fitting, in SMD's continuum of water at 25 °C, with SMD18's radii for Br and I and at least 2 Å for each metal. Elements past Kr have def2's scalar-relativistic core potentials, and there is no other relativity, no spin–orbit coupling and no counterpoise correction. The second continuum is C-PCM, with 1.2 times the van der Waals radii (1.32 Å for H, and at least 2.4 Å for metals) and no surface tensions. The values in a vacuum are on the same structures. There most ions with two or more negative charges don't bind their last electrons, which only the basis holds in. CCSD(T) is a composite estimate of its basis limit in a vacuum, with ωB97M-V's solvation energy added: Hartree–Fock in quadruple zeta, MP2's correlation extrapolated from triple and quadruple zeta (both by PySCF), and Psi4's DLPNO-CCSD(T) less its local MP2 in triple zeta, with its normal cut-offs, but for a tight one on pairs and looser ones on triples. The bases are jun-cc-pV(n+d)Z for H, B to F and Al to Cl, cc-pwCVnZ for the d block, and aug-cc-pwCVnZ less its highest diffuse shell for the heavier p block, with core potentials from Cu on. The d block's outer cores and the heavier p block's d shells are correlated, and other cores are frozen. On 14 small reactions of ours, the local approximation was 0.014 eV (0.6% of their mean size) from canonical CCSD(T) on average, and at most 0.04 eV (3%), and bound every complex a little too weakly.", "water": "With outer waters, a water molecule's chemical potential is the step from (H₂O)₁₂ to (H₂O)₁₃, by the means of about 16 searches of each. Without them, it's that of one molecule in the continuum, at 55.34 mol/L.", "properties": "Charges, spins and Wiberg's bond orders are of ωB97M-V's orbitals in SMD, in intrinsic atomic orbitals that are built on the free atoms' Hartree–Fock orbitals. The frontier levels are that calculation's too, where the lowest empty one is often a diffuse state, and the dipole is about the centre of mass.", "tests": "Of 464 species that were searched again with twice the starts, 13 came out over 14 kJ/mol lower with outer waters, which is 2.5 powers of ten in a constant, and 13 as much higher. The largest fall was 25 kJ/mol. Of 925 searches of outer waters on ions that had several, 1 ended over 25 kJ/mol above their middle one, or the lower of two. Such a stray is left out, but wouldn't be noticed in a complex with a ligand, which nearly always has only one. In 189 reactions with no outer waters, ωB97M-V/def2-QZVPPD was 2.9 kJ/mol from the main method on average (4.2% of their free energies' mean size). In 189 reactions with no outer waters, ωB97M-V by Psi4 was 0.9 kJ/mol from the main method on average (1.3% of their free energies' mean size).", "runs": "The runs below include those on rival forms, whose warnings needn't apply to the forms that are used."}, "results": [{"model": "with 12 outer waters", "equation": "[Pb(H₂O)₆]²⁺ + C₃H₄N₂ ⇌ [Pb(C₃H₄N₂)(H₂O)₃]²⁺ + 3 H₂O", "known_error": "Against 553 binding constants that were measured, or follow from measured constants, ωB97M-V's values with 12 outer waters were 2.5 powers of ten off on average (50% of their mean size), with a mean error of +1.8. The other methods' average misses were: PBE0-D3(BJ) 3.3, r²SCAN-D4 2.9, CCSD(T) 2.5 (on 131). Between like-charged cases that differ only in the ion or the ligand, the 2741 changes were off by 67% of their measured mean size, and 92% of the 1754 of a power of ten or more had the right sign. Within one oxidation state, the 2708 changes were off by 67% of their measured mean size, and 92% of the 1736 of a power of ten or more had the right sign. The check of ωB97M-V, whose marks were 2 powers of ten, 50% and 85%, was missed. For the 270 with a ligand that we class, like this one, as binding by one donor, the mean error was +0.3, with a standard deviation of 1.9. For the 78 with this case's charges, the mean error was +2.4, with a standard deviation of 1.8. For the 24 with this ion, the mean error was +0.6, with a standard deviation of 2.6. For the 24 with this ligand, the mean error was +1.0, with a standard deviation of 1.2.", "scatter": "Independent searches of one solute's outer waters scatter by about 6 kJ/mol, which here is a standard deviation of about 1.4 in the value.", "log₁₀ K of binding": {"ωB97M-V": 3.4, "PBE0-D3(BJ)": 3.0, "r²SCAN-D4": 2.7}, "agreement": "The 3 methods agree in sign, and span 0.7, or 21% of ωB97M-V's value. They share the structures and the model of the water, whose errors aren't in that spread."}, {"model": "with no outer waters", "equation": "[Pb(H₂O)₆]²⁺ + C₃H₄N₂ ⇌ [Pb(C₃H₄N₂)(H₂O)₃]²⁺ + 3 H₂O", "known_error": "Against 553 binding constants that were measured, or follow from measured constants, ωB97M-V's values with no outer waters were 9.3 powers of ten off on average (185% of their mean size), with a mean error of +9.3. The other methods' average misses were: PBE0-D3(BJ) 10.0, r²SCAN-D4 10.1, LC-ωPBE-D3(BJ) 10.4, CCSD(T) 9.1 (on 188). Between like-charged cases that differ only in the ion or the ligand, the 2741 changes were off by 121% of their measured mean size, and 93% of the 1754 of a power of ten or more had the right sign. Within one oxidation state, the 2708 changes were off by 120% of their measured mean size, and 93% of the 1736 of a power of ten or more had the right sign. The check of ωB97M-V, whose marks were 2 powers of ten, 50% and 85%, was missed. For the 270 with a ligand that we class, like this one, as binding by one donor, the mean error was +6.9, with a standard deviation of 5.1. For the 78 with this case's charges, the mean error was +4.3, with a standard deviation of 3.5. For the 24 with this ion, the mean error was +7.2, with a standard deviation of 5.2. For the 24 with this ligand, the mean error was +1.2, with a standard deviation of 1.1.", "log₁₀ K of binding": {"ωB97M-V": 3.3, "PBE0-D3(BJ)": 4.2, "r²SCAN-D4": 2.5, "LC-ωPBE-D3(BJ)": 5.5, "CCSD(T)": 4.6}, "agreement": "The 5 methods agree in sign, and span 3.0, or 91% of ωB97M-V's value. They share the structures and the model of the water, whose errors aren't in that spread.", "in_another_continuum": {"ωB97M-V in C-PCM": 2.8}}], "free_energy's_parts_kJ_per_mol": {"ωB97M-V energy in a vacuum": 1.1, "ωB97M-V SMD solvation": 12.9, "B3LYP-D4 nuclear motion, with spin and symmetry": -32.9, "total with no outer waters": -19.0, "ωB97M-V change to the model with outer waters": -0.7, "total with 12 outer waters": -19.7}, "species": [{"species": "[Pb(H₂O)₆]²⁺", "spin": "singlet", "coordination_number": 6, "shape": "distorted pentagonal pyramidal", "bonds_to_the_centre": [{"donor": "H₂O", "B3LYP-D4_lengths_Å": [2.496, 2.624, 2.641, 2.651, 2.682, 2.748], "ωB97M-V_bond_orders": [0.26, 0.2, 0.2, 0.19, 0.18, 0.15]}], "ωB97M-V_charges_e": {"Pb": 1.35, "H₂O, on average": 0.11}, "most_positive_proton": {"on": "O", "ωB97M-V_charge_e": 0.43, "B3LYP-D4_bond_length_Å": 0.972}, "ωB97M-V_levels_eV": {"highest filled": -10.929, "lowest empty": 0.47}, "ωB97M-V_dipole_D": 7.43, "ωB97M-V_SMD_solvation_energy_kJ_per_mol": -942.1, "CCSD_T1_diagnostic": 0.0107, "B3LYP-D4_zero_point_energy_kJ_per_mol": 370.8, "symmetry_number": 5, "searched": {"relaxations by the learned potential": 264, "constitutions ranked by DFT": 13, "forms that DFT began to relax": 8}, "other_forms": [{"form": "[Pb(H₂O)₅]²⁺", "spin": "singlet", "shape": "square pyramidal", "donors": {"H₂O": 5}, "free_energy_above_it_with_no_outer_waters_kJ_per_mol": {"ωB97M-V": -4.6, "PBE0-D3(BJ)": -6.3, "r²SCAN-D4": -2.1, "LC-ωPBE-D3(BJ)": -7.9}}, {"form": "[Pb(H₂O)₄]²⁺", "spin": "singlet", "shape": "seesaw", "donors": {"H₂O": 4}, "free_energy_above_it_with_no_outer_waters_kJ_per_mol": {"ωB97M-V": -4.3, "PBE0-D3(BJ)": -5.6, "r²SCAN-D4": 0.9, "LC-ωPBE-D3(BJ)": -10.1}}, {"form": "[Pb(H₂O)₃]²⁺", "spin": "singlet", "shape": "trigonal pyramidal", "donors": {"H₂O": 3}, "free_energy_above_it_with_no_outer_waters_kJ_per_mol": {"ωB97M-V": -1.7, "PBE0-D3(BJ)": -2.8, "r²SCAN-D4": 7.3, "LC-ωPBE-D3(BJ)": -9.8}}], "forms_compared_with_outer_waters": {"about": "Each is from its own search, and as DFT left it. Their free energies are by ωB97M-V and the learned potential's vibrations, and are unsure by about 10 kJ/mol. ", "forms": [{"form": "[Pb(H₂O)₆]²⁺", "spin": "singlet", "shape": "pentagonal pyramidal", "donors": {"H₂O": 6}, "free_energy_kJ_per_mol": 0}, {"form": "[Pb(H₂O)₅]²⁺", "spin": "singlet", "shape": "square pyramidal", "donors": {"H₂O": 5}, "free_energy_kJ_per_mol": 2}, {"form": "[Pb(H₂O)₇]²⁺", "spin": "singlet", "shape": "pentagonal bipyramidal", "donors": {"H₂O": 7}, "free_energy_kJ_per_mol": 9}]}, "its_clusters_with_outer_waters": [{"hydrogen_bonds_given_to_the_outer_waters": 11, "hydrogen_bonds_taken_from_them": 6, "ωB97M-V_charge_on_them_e": 0.38, "B3LYP-D4_bonds_to_the_centre_Å": {"H₂O": [2.484, 2.65, 2.679, 2.708, 2.711, 2.745]}, "ωB97M-V_chemical_potential_less_that_with_no_outer_waters_kJ_per_mol": 3.3}, {"its_form_in_this_cluster": {"form": "[Pb(H₂O)₅]²⁺", "spin": "singlet", "shape": "square pyramidal", "donors": {"H₂O": 5}}, "hydrogen_bonds_given_to_the_outer_waters": 10, "hydrogen_bonds_taken_from_them": 4, "ωB97M-V_charge_on_them_e": 0.47, "B3LYP-D4_bonds_to_the_centre_Å": {"H₂O": [2.477, 2.546, 2.612, 2.627, 2.678]}, "ωB97M-V_chemical_potential_less_that_with_no_outer_waters_kJ_per_mol": 5.2}]}, {"species": "C₃H₄N₂", "spin": "singlet", "the_ligands'_movable_protons_are_on": {"ring N": 1}, "most_positive_proton": {"on": "N", "ωB97M-V_charge_e": 0.364, "B3LYP-D4_bond_length_Å": 1.018}, "ωB97M-V_most_negative_donor's_charge_e": -0.49, "ωB97M-V_levels_eV": {"highest filled": -8.855, "lowest empty": 1.302}, "ωB97M-V_dipole_D": 5.42, "ωB97M-V_SMD_solvation_energy_kJ_per_mol": -39.2, "CCSD_T1_diagnostic": 0.0121, "B3LYP-D4_zero_point_energy_kJ_per_mol": 186.9, "symmetry_number": 1, "searched": {"relaxations by the learned potential": 132, "constitutions ranked by DFT": 1, "forms that DFT began to relax": 1}, "its_clusters_with_outer_waters": [{"hydrogen_bonds_given_to_the_outer_waters": 1, "hydrogen_bonds_taken_from_them": 1, "ωB97M-V_charge_on_them_e": -0.06, "ωB97M-V_chemical_potential_less_that_with_no_outer_waters_kJ_per_mol": 12.3}, {"hydrogen_bonds_given_to_the_outer_waters": 1, "hydrogen_bonds_taken_from_them": 2, "ωB97M-V_charge_on_them_e": -0.07, "ωB97M-V_chemical_potential_less_that_with_no_outer_waters_kJ_per_mol": 14.3}, {"hydrogen_bonds_given_to_the_outer_waters": 1, "hydrogen_bonds_taken_from_them": 2, "ωB97M-V_charge_on_them_e": -0.08, "ωB97M-V_chemical_potential_less_that_with_no_outer_waters_kJ_per_mol": 11.4}]}, {"species": "[Pb(C₃H₄N₂)(H₂O)₃]²⁺", "spin": "singlet", "coordination_number": 4, "shape": "distorted seesaw", "bonds_to_the_centre": [{"donor": "ring N of C₃H₄N₂", "B3LYP-D4_lengths_Å": [2.414], "ωB97M-V_bond_orders": [0.42]}, {"donor": "H₂O", "B3LYP-D4_lengths_Å": [2.485, 2.583, 2.589], "ωB97M-V_bond_orders": [0.27, 0.22, 0.22]}], "ωB97M-V_charges_e": {"Pb": 1.36, "C₃H₄N₂": 0.26, "H₂O, on average": 0.13}, "the_ligands'_movable_protons_are_on": {"ring N": 1}, "most_positive_proton": {"on": "O", "ωB97M-V_charge_e": 0.433, "B3LYP-D4_bond_length_Å": 0.972}, "ωB97M-V_levels_eV": {"highest filled": -9.399, "lowest empty": 0.409}, "ωB97M-V_dipole_D": 8.8, "ωB97M-V_SMD_solvation_energy_kJ_per_mol": -876.1, "CCSD_T1_diagnostic": 0.0121, "B3LYP-D4_zero_point_energy_kJ_per_mol": 377.6, "symmetry_number": 1, "searched": {"relaxations by the learned potential": 528, "constitutions ranked by DFT": 47, "forms that DFT began to relax": 10}, "other_forms": [{"form": "[Pb(C₃H₄N₂)(H₂O)₅]²⁺", "spin": "singlet", "shape": "pentagonal pyramidal", "donors": {"ring N of C₃H₄N₂": 1, "H₂O": 5}, "the_ligands'_movable_protons_are_on": {"ring N": 1}, "free_energy_above_it_with_no_outer_waters_kJ_per_mol": {"ωB97M-V": 14.3, "PBE0-D3(BJ)": 16.2, "r²SCAN-D4": 10.2, "LC-ωPBE-D3(BJ)": 21.2}}, {"form": "[Pb(C₃H₄N₂)(H₂O)₂]²⁺", "spin": "singlet", "shape": "trigonal pyramidal", "donors": {"ring N of C₃H₄N₂": 1, "H₂O": 2}, "the_ligands'_movable_protons_are_on": {"ring N": 1}, "free_energy_above_it_with_no_outer_waters_kJ_per_mol": {"ωB97M-V": 4.4, "PBE0-D3(BJ)": 3.1, "r²SCAN-D4": 7.0, "LC-ωPBE-D3(BJ)": 1.3}}], "B3LYP-D4_harmonic_wavenumbers_cm⁻¹": "7 36 45 55 64 79 96 98 116 134 138 165 186 217 247 346 356 410 441 450 517 619 652 685 765 861 894 930 955 1069 1098 1134 1196 1277 1376 1454 1530 1567 1572 1574 1575 3266 3285 3291 3592 3740 3747 3748 3819 3827 3827", "B3LYP-D4_atoms_Å": "Pb 0.000 0.000 0.000; C -1.226 -3.080 3.165; C -1.340 -2.428 1.963; N -0.331 -1.489 1.872; C 0.381 -1.566 2.990; N -0.135 -2.518 3.792; H -1.811 -3.874 3.620; H -2.069 -2.568 1.168; H 1.251 -0.964 3.241; O 1.889 -1.740 -0.332; O -1.234 1.492 1.709; O 1.857 0.908 1.378; H 0.226 -2.775 4.709; H 2.341 -1.962 0.499; H 2.593 -1.431 -0.926; H -1.121 2.444 1.551; H -0.934 1.350 2.622; H 1.703 1.834 1.632; H 2.708 0.908 0.906", "forms_compared_with_outer_waters": {"about": "Each is from its own search, and as DFT left it. Their free energies are by ωB97M-V and the learned potential's vibrations, and are unsure by about 10 kJ/mol. ", "forms": [{"form": "[Pb(C₃H₄N₂)(H₂O)₃]²⁺", "spin": "singlet", "shape": "seesaw", "donors": {"ring N of C₃H₄N₂": 1, "H₂O": 3}, "the_ligands'_movable_protons_are_on": {"ring N": 1}, "free_energy_kJ_per_mol": 0}, {"form": "[Pb(C₃H₄N₂)(H₂O)₅]²⁺", "spin": "singlet", "shape": "pentagonal pyramidal", "donors": {"ring N of C₃H₄N₂": 1, "H₂O": 5}, "the_ligands'_movable_protons_are_on": {"ring N": 1}, "free_energy_kJ_per_mol": 28}]}, "its_clusters_with_outer_waters": [{"hydrogen_bonds_given_to_the_outer_waters": 7, "hydrogen_bonds_taken_from_them": 1, "ωB97M-V_charge_on_them_e": 0.45, "B3LYP-D4_bonds_to_the_centre_Å": {"ring N of C₃H₄N₂": [2.427], "H₂O": [2.442, 2.557, 2.59]}, "ωB97M-V_chemical_potential_less_that_with_no_outer_waters_kJ_per_mol": -10.9}], "the_first_cluster's_B3LYP-D4_atoms_Å": "Pb 0.000 0.000 0.000; C -1.153 -3.195 3.118; C -1.393 -2.451 1.989; N -0.256 -1.729 1.684; C 0.649 -2.026 2.610; N 0.143 -2.909 3.488; H -1.776 -3.889 3.676; H -2.296 -2.386 1.385; H 1.654 -1.625 2.677; O 1.892 -1.501 -0.937; O -1.408 1.288 1.702; O 1.835 0.760 1.422; H 0.678 -3.263 4.291; H 2.205 -2.204 -0.320; H 2.672 -0.904 -1.032; H -1.005 2.188 1.831; H -1.415 0.870 2.596; H 1.575 0.866 2.383; H 2.613 0.141 1.442; O 0.371 3.434 4.748; H 0.778 4.120 5.299; H -0.445 3.152 5.224; O 3.975 -0.898 1.727; H 3.683 -1.799 1.457; H 3.895 -0.881 2.714; O 3.464 -0.761 4.432; H 2.692 -0.152 4.380; H 3.092 -1.612 4.749; O 4.851 -4.956 -0.443; H 4.803 -4.888 -1.410; H 5.763 -4.705 -0.228; O -1.933 2.353 5.873; H -1.929 2.221 6.835; H -2.758 2.831 5.689; O 1.282 0.927 4.021; H 1.142 1.853 4.322; H 0.396 0.510 4.135; O 2.041 3.339 0.513; H 2.109 2.401 0.812; H 2.841 3.771 0.850; O -1.354 0.201 4.244; H -1.684 0.864 4.893; H -1.790 -0.640 4.446; O 4.169 0.121 -0.904; H 4.297 -0.082 0.046; H 3.935 1.062 -0.923; O 3.030 -3.330 0.784; H 3.683 -3.934 0.351; H 2.502 -3.883 1.378; O -0.265 3.736 2.040; H 0.576 3.683 1.530; H 0.002 3.720 2.986; O 2.309 -3.221 5.344; H 2.889 -3.982 5.182; H 2.193 -3.204 6.308"}], "run_times": ["a search by a learned potential (OrbMol-v2, with a cheap continuum), with single points by B3LYP-D4 in C-PCM water in PySCF, 4 runs (3 to 25 atoms): 18 to 416 s each on 8 vCPUs (AMD EPYC, Intel Xeon).", "relaxation of the likeliest forms by B3LYP-D4 in C-PCM water, in PySCF, 5 runs (13 to 28 atoms): 160 to 603 s each on 8 vCPUs (AMD EPYC).", "a search by a learned potential (OrbMol-v2, with a cheap continuum), with single points and forces by B3LYP-D4 in C-PCM water in PySCF, 3 runs (22 to 28 atoms): 365 to 760 s each on 8 vCPUs (AMD EPYC).", "relaxation of the likeliest forms by B3LYP-D4 in C-PCM water, in PySCF, 2 runs (3 to 9 atoms): 17 to 33 s each on 4 vCPUs (AMD EPYC).", "vibrations by B3LYP-D4 in C-PCM water, in PySCF, 5 runs (3 to 13 atoms): 5 to 364 s each on 4 vCPUs (AMD EPYC, Intel Xeon).", "def2-TZVPD single points in PySCF, in four functionals in SMD water, and in ωB97M-V also in C-PCM and a vacuum, 13 runs (3 to 25 atoms): 11 to 1,032 s each on 4 vCPUs (AMD EPYC, Intel Xeon).", "vibrations by B3LYP-D4 in C-PCM water, in PySCF, 5 runs (16 to 25 atoms): 168 to 765 s each on 16 vCPUs (AMD EPYC, Intel Xeon).", "a search for forms with more bound waters by a learned potential (OrbMol-v2, with a cheap continuum), with single points by B3LYP-D4 in C-PCM water in PySCF, 2 runs (22 to 28 atoms): 85 to 86 s each on 8 vCPUs (AMD EPYC, Intel Xeon).", "a search of outer waters by a learned potential (OrbMol-v2, with a cheap continuum), 12 runs (45 to 64 atoms): 512 to 1,361 s each on 32 vCPUs (AMD EPYC, Intel Xeon).", "relaxation with outer waters by B3LYP-D4 in C-PCM water, in PySCF, 11 runs (45 to 61 atoms): 362 to 1,515 s each on 16 vCPUs (AMD EPYC, Intel Xeon).", "def2-TZVPD single points in PySCF, in three functionals in SMD water, 7 runs (45 to 55 atoms): 519 to 994 s each on 16 vCPUs (AMD EPYC, Intel Xeon).", "def2-TZVPD single points in PySCF, in three functionals in SMD water, 5 runs (55 to 64 atoms): 743 to 864 s each on 32 vCPUs (AMD EPYC).", "vibrations with outer waters by B3LYP-D4 in C-PCM water, in PySCF, 9 runs (45 to 55 atoms): 1,220 to 2,666 s each on 32 vCPUs (AMD EPYC, Intel Xeon).", "relaxation with outer waters by B3LYP-D4 in C-PCM water, in PySCF (64 atoms): 1,178 s on 32 vCPUs (AMD EPYC)."]}